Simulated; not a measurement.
{"material": "amorphous Ho₀.₇Tb₀.₃O₁.₅ on GaN", "family": "amorphous insulators on GaN and silicon carbide", "design": {"channel": "GaN", "host": "Ho", "guest": "Tb", "share": 0.3, "nitrogen": 0}, "what": "one periodic stack of amorphous Ho₀.₇Tb₀.₃O₁.₅ and GaN(0001), with two interfaces", "formula": "Ga120Ho28Tb12H18N120O69", "method": "Quenched from the melt with the learned potential PET-MAD, and partly relaxed in r²SCAN (our DFT code) with the channel's inner planes held. The barriers use this stack's line-up, HSE06 edges for the channel, and dielectric-dependent PBE0 edges for the vibrating glass. The channel is two mirrored halves, whose backs are capped with hydrogen and face each other across a gap.", "check_against_measurements": {"summary": "Barriers for holes were compared with 18 photoemission values from three groups, mostly of simple oxides on GaN. A change of insulator within one group's values was 0.63 eV off, against 1.03 eV for predicting no change, but among the metal oxides alone it was hardly better than predicting no change. Barriers for electrons failed the same check (1.6 eV off, no better than no change), and oxynitrides, the interface's own dipole and the other properties are unchecked.", "properties": {"barrier for holes": {"bar": "missed, with an error in a change of 0.63 eV, where 0.5 was allowed and predicting no change gives 1.03", "least_change_taken_as_resolved": "0.65 eV"}}, "failed": {"barrier for electrons": "an error in a change of 1.63 eV, against a bar of 0.50 and 1.60 for predicting no change"}}, "known_limit": "Against 12 measured cases on GaN and SiC, ten of this method's conduction edges were within about 0.8 eV, as often high as low. MgO's was about 3 eV too low, and that of an oxide of Al and Ti 1.5 eV too high. So a change in the barrier for electrons between insulators was no better than predicting none. Where our DFT code holds a lanthanide's 4f shell in the core, it uses pslibrary's PAW files with an added f projector. That projector was set by agreement with VASP, so a repeat in VASP isn't wholly independent.", "caveats": ["The learned potential treated Ho as Y. DFT has Ho with its 4f shell in the core, so the edges leave out any 4f levels.", "The learned potential treated Tb as Y. DFT has Tb with its 4f shell in the core, so the edges leave out any 4f levels.", "By our own rule, a cell is partly crystallised if its cations' strongest Bragg peak is over half a perfect crystal's. Glassy ones have 0.15 to 0.4 of it, and some lie between.", "The hybrid's gaps of these glasses can miss those of real films by about 2 eV either way. Silica's is 9.9 eV against a measured 8.9 (Afanas'ev and Stesmans, 2000), and MgO's barriers on GaN are 2.3 eV for holes and 0.1 for electrons, against a measured 1.2 and 2.8 (Supardan and colleagues, 2019)."], "quench_ps": 13.8, "partly_crystallised": false, "strongest_bragg_peak_of_the_cations": 0.42, "barriers_ev": {"electrons": 0.903, "holes": 1.576}, "r2scan_gap_at_one_k_point_ev": 2.376, "largest_force_left_ev_angstrom": 0.061, "structure_from_learned_potential": {"lattice_angstrom": [[9.567, 5.524, 0.0], [-9.567, 5.524, 0.0], [0.0, 0.0, 45.712]], "sites_fractional": [["Ga", 0.0039, 0.5054, 0.614], ["Ga", 0.1686, 0.8398, 0.6142], ["Ga", 0.0063, 0.0087, 0.6128], ["Ga", 0.1747, 0.341, 0.6124], ["Ga", 0.3354, 0.6722, 0.6148], ["Ga", 0.3354, 0.17, 0.6149], ["Ga", 0.5005, 0.5032, 0.6125], ["Ga", 0.6688, 0.8392, 0.614], ["Ga", 0.5037, 0.0064, 0.6132], ["Ga", 0.6691, 0.3398, 0.6147], ["Ga", 0.84, 0.6742, 0.6135], ["Ga", 0.8373, 0.1761, 0.6138], ["N", 0.169, 0.6731, 0.6001], ["N", 0.3355, 0.0039, 0.5999], ["N", 0.1733, 0.1733, 0.5989], ["N", 0.3382, 0.5089, 0.5988], ["N", 0.5022, 0.8378, 0.6], ["N", 0.5018, 0.3364, 0.5999], ["N", 0.67, 0.6721, 0.6002], ["N", 0.8357, 0.0066, 0.6003], ["N", 0.6706, 0.1742, 0.5998], ["N", 0.8364, 0.5053, 0.6001], ["N", 0.0043, 0.8405, 0.5993], ["N", 0.0047, 0.3392, 0.5997], ["Ga", 0.1671, 0.6676, 0.5574], ["Ga", 0.3333, 0.0004, 0.5573], ["Ga", 0.1681, 0.1675, 0.5568], ["Ga", 0.334, 0.5015, 0.5567], ["Ga", 0.5, 0.8334, 0.5573], ["Ga", 0.5, 0.3331, 0.5573], ["Ga", 0.6672, 0.6675, 0.5573], ["Ga", 0.8335, 0.0009, 0.5573], ["Ga", 0.6673, 0.1679, 0.5572], ["Ga", 0.8336, 0.5004, 0.5574], ["Ga", 0.0009, 0.8341, 0.5569], ["Ga", 0.0005, 0.3341, 0.5571], ["N", 0.0, 0.5, 0.543], ["N", 0.1667, 0.8333, 0.543], ["N", 0.0, 0.0, 0.543], ["N", 0.1667, 0.3333, 0.543], ["N", 0.3333, 0.6667, 0.543], ["N", 0.3333, 0.1667, 0.543], ["N", 0.5, 0.5, 0.543], ["N", 0.6667, 0.8333, 0.543], ["N", 0.5, 0.0, 0.543], ["N", 0.6667, 0.3333, 0.543], ["N", 0.8333, 0.6667, 0.543], ["N", 0.8333, 0.1667, 0.543], ["Ga", 0.0, 0.5, 0.5002], ["Ga", 0.1667, 0.8333, 0.5002], ["Ga", 0.0, 0.0, 0.5002], ["Ga", 0.1667, 0.3333, 0.5002], ["Ga", 0.3333, 0.6667, 0.5002], ["Ga", 0.3333, 0.1667, 0.5002], ["Ga", 0.5, 0.5, 0.5002], ["Ga", 0.6667, 0.8333, 0.5002], ["Ga", 0.5, 0.0, 0.5002], ["Ga", 0.6667, 0.3333, 0.5002], ["Ga", 0.8333, 0.6667, 0.5002], ["Ga", 0.8333, 0.1667, 0.5002], ["N", 0.1667, 0.6667, 0.4862], ["N", 0.3333, 1.0, 0.4862], ["N", 0.1667, 0.1667, 0.4862], ["N", 0.3333, 0.5, 0.4862], ["N", 0.5, 0.8333, 0.4862], ["N", 0.5, 0.3333, 0.4862], ["N", 0.6667, 0.6667, 0.4862], ["N", 0.8333, 1.0, 0.4862], ["N", 0.6667, 0.1667, 0.4862], ["N", 0.8333, 0.5, 0.4862], ["N", 0.0, 0.8333, 0.4862], ["N", 1.0, 0.3333, 0.4862], ["Ga", 0.1667, 0.6667, 0.4433], ["Ga", 0.3333, 1.0, 0.4433], ["Ga", 0.1667, 0.1667, 0.4433], ["Ga", 0.3333, 0.5, 0.4433], ["Ga", 0.5, 0.8333, 0.4433], ["Ga", 0.5, 0.3333, 0.4433], ["Ga", 0.6667, 0.6667, 0.4433], ["Ga", 0.8333, 1.0, 0.4433], ["Ga", 0.6667, 0.1667, 0.4433], ["Ga", 0.8333, 0.5, 0.4433], ["Ga", 0.0, 0.8333, 0.4433], ["Ga", 1.0, 0.3333, 0.4433], ["N", 0.0, 0.5, 0.4293], ["N", 0.1667, 0.8333, 0.4293], ["N", 0.0, 0.0, 0.4293], ["N", 0.1667, 0.3333, 0.4293], ["N", 0.3333, 0.6667, 0.4293], ["N", 0.3333, 0.1667, 0.4293], ["N", 0.5, 0.5, 0.4293], ["N", 0.6667, 0.8333, 0.4293], ["N", 0.5, 0.0, 0.4293], ["N", 0.6667, 0.3333, 0.4293], ["N", 0.8333, 0.6667, 0.4293], ["N", 0.8333, 0.1667, 0.4293], ["Ga", 0.0, 0.5, 0.3865], ["Ga", 0.1667, 0.8333, 0.3865], ["Ga", 0.0, 0.0, 0.3865], ["Ga", 0.1667, 0.3333, 0.3865], ["Ga", 0.3333, 0.6667, 0.3865], ["Ga", 0.3333, 0.1667, 0.3865], ["Ga", 0.5, 0.5, 0.3865], ["Ga", 0.6667, 0.8333, 0.3865], ["Ga", 0.5, 0.0, 0.3865], ["Ga", 0.6667, 0.3333, 0.3865], ["Ga", 0.8333, 0.6667, 0.3865], ["Ga", 0.8333, 0.1667, 0.3865], ["N", 0.1667, 0.6667, 0.3725], ["N", 0.3333, 1.0, 0.3725], ["N", 0.1667, 0.1667, 0.3725], ["N", 0.3333, 0.5, 0.3725], ["N", 0.5, 0.8333, 0.3725], ["N", 0.5, 0.3333, 0.3725], ["N", 0.6667, 0.6667, 0.3725], ["N", 0.8333, 1.0, 0.3725], ["N", 0.6667, 0.1667, 0.3725], ["N", 0.8333, 0.5, 0.3725], ["N", 0.0, 0.8333, 0.3725], ["N", 1.0, 0.3333, 0.3725], ["H", 0.3333, 1.0, 0.3502], ["H", 0.1667, 0.1667, 0.3502], ["H", 0.3333, 0.5, 0.3502], ["H", 0.5, 0.8333, 0.3502], ["H", 0.6667, 0.6667, 0.3502], ["H", 0.6667, 0.1667, 0.3502], ["H", 0.8333, 0.5, 0.3502], ["H", 0.0, 0.8333, 0.3502], ["H", 1.0, 0.3333, 0.3502], ["Ga", 0.9923, 0.4945, 0.0005], ["Ga", 0.1662, 0.83, 0.002], ["Ga", 0.0033, 0.9991, 0.9987], ["Ga", 0.1565, 0.3343, 0.9998], ["Ga", 0.3359, 0.6633, 0.0007], ["Ga", 0.3304, 0.1632, 0.9992], ["Ga", 0.4905, 0.4873, 0.9989], ["Ga", 0.6649, 0.8253, 0.0001], ["Ga", 0.4982, 0.9949, 0.9994], ["Ga", 0.6685, 0.3302, 0.0005], ["Ga", 0.83, 0.6617, 0.0016], ["Ga", 0.8282, 0.1557, 0.0004], ["N", 0.1648, 0.6601, 0.0138], ["N", 0.3334, 0.9989, 0.0141], ["N", 0.166, 0.1686, 0.0129], ["N", 0.3284, 0.4942, 0.0143], ["N", 0.5009, 0.831, 0.0141], ["N", 0.4984, 0.3265, 0.0136], ["N", 0.6581, 0.6564, 0.0139], ["N", 0.8333, 0.9914, 0.0138], ["N", 0.6642, 0.1613, 0.0141], ["N", 0.8304, 0.4966, 0.0152], ["N", 0.999, 0.8312, 0.0143], ["N", 0.9898, 0.3275, 0.0147], ["Ga", 0.1665, 0.6653, 0.0567], ["Ga", 0.3342, 0.0007, 0.0567], ["Ga", 0.1667, 0.1671, 0.0561], ["Ga", 0.333, 0.4991, 0.0567], ["Ga", 0.5004, 0.8335, 0.0567], ["Ga", 0.4999, 0.3326, 0.0564], ["Ga", 0.665, 0.665, 0.0566], ["Ga", 0.8337, 0.9988, 0.0565], ["Ga", 0.6665, 0.1661, 0.0566], ["Ga", 0.8331, 0.4994, 0.0573], ["Ga", 0.9998, 0.8336, 0.0569], ["Ga", 0.9988, 0.3326, 0.057], ["N", 0.0, 0.5, 0.0708], ["N", 0.1667, 0.8333, 0.0708], ["N", 0.0, 0.0, 0.0708], ["N", 0.1667, 0.3333, 0.0708], ["N", 0.3333, 0.6667, 0.0708], ["N", 0.3333, 0.1667, 0.0708], ["N", 0.5, 0.5, 0.0708], ["N", 0.6667, 0.8333, 0.0708], ["N", 0.5, 0.0, 0.0708], ["N", 0.6667, 0.3333, 0.0708], ["N", 0.8333, 0.6667, 0.0708], ["N", 0.8333, 0.1667, 0.0708], ["Ga", 0.0, 0.5, 0.1136], ["Ga", 0.1667, 0.8333, 0.1136], ["Ga", 0.0, 0.0, 0.1136], ["Ga", 0.1667, 0.3333, 0.1136], ["Ga", 0.3333, 0.6667, 0.1136], ["Ga", 0.3333, 0.1667, 0.1136], ["Ga", 0.5, 0.5, 0.1136], ["Ga", 0.6667, 0.8333, 0.1136], ["Ga", 0.5, 0.0, 0.1136], ["Ga", 0.6667, 0.3333, 0.1136], ["Ga", 0.8333, 0.6667, 0.1136], ["Ga", 0.8333, 0.1667, 0.1136], ["N", 0.1667, 0.6667, 0.1276], ["N", 0.3333, 1.0, 0.1276], ["N", 0.1667, 0.1667, 0.1276], ["N", 0.3333, 0.5, 0.1276], ["N", 0.5, 0.8333, 0.1276], ["N", 0.5, 0.3333, 0.1276], ["N", 0.6667, 0.6667, 0.1276], ["N", 0.8333, 1.0, 0.1276], ["N", 0.6667, 0.1667, 0.1276], ["N", 0.8333, 0.5, 0.1276], ["N", 0.0, 0.8333, 0.1276], ["N", 1.0, 0.3333, 0.1276], ["Ga", 0.1667, 0.6667, 0.1704], ["Ga", 0.3333, 1.0, 0.1704], ["Ga", 0.1667, 0.1667, 0.1704], ["Ga", 0.3333, 0.5, 0.1704], ["Ga", 0.5, 0.8333, 0.1704], ["Ga", 0.5, 0.3333, 0.1704], ["Ga", 0.6667, 0.6667, 0.1704], ["Ga", 0.8333, 1.0, 0.1704], ["Ga", 0.6667, 0.1667, 0.1704], ["Ga", 0.8333, 0.5, 0.1704], ["Ga", 0.0, 0.8333, 0.1704], ["Ga", 1.0, 0.3333, 0.1704], ["N", 0.0, 0.5, 0.1845], ["N", 0.1667, 0.8333, 0.1845], ["N", 0.0, 0.0, 0.1845], ["N", 0.1667, 0.3333, 0.1845], ["N", 0.3333, 0.6667, 0.1845], ["N", 0.3333, 0.1667, 0.1845], ["N", 0.5, 0.5, 0.1845], ["N", 0.6667, 0.8333, 0.1845], ["N", 0.5, 0.0, 0.1845], ["N", 0.6667, 0.3333, 0.1845], ["N", 0.8333, 0.6667, 0.1845], ["N", 0.8333, 0.1667, 0.1845], ["Ga", 0.0, 0.5, 0.2273], ["Ga", 0.1667, 0.8333, 0.2273], ["Ga", 0.0, 0.0, 0.2273], ["Ga", 0.1667, 0.3333, 0.2273], ["Ga", 0.3333, 0.6667, 0.2273], ["Ga", 0.3333, 0.1667, 0.2273], ["Ga", 0.5, 0.5, 0.2273], ["Ga", 0.6667, 0.8333, 0.2273], ["Ga", 0.5, 0.0, 0.2273], ["Ga", 0.6667, 0.3333, 0.2273], ["Ga", 0.8333, 0.6667, 0.2273], ["Ga", 0.8333, 0.1667, 0.2273], ["N", 0.1667, 0.6667, 0.2413], ["N", 0.3333, 1.0, 0.2413], ["N", 0.1667, 0.1667, 0.2413], ["N", 0.3333, 0.5, 0.2413], ["N", 0.5, 0.8333, 0.2413], ["N", 0.5, 0.3333, 0.2413], ["N", 0.6667, 0.6667, 0.2413], ["N", 0.8333, 1.0, 0.2413], ["N", 0.6667, 0.1667, 0.2413], ["N", 0.8333, 0.5, 0.2413], ["N", 0.0, 0.8333, 0.2413], ["N", 1.0, 0.3333, 0.2413], ["H", 0.3333, 1.0, 0.2636], ["H", 0.1667, 0.1667, 0.2636], ["H", 0.3333, 0.5, 0.2636], ["H", 0.5, 0.8333, 0.2636], ["H", 0.6667, 0.6667, 0.2636], ["H", 0.6667, 0.1667, 0.2636], ["H", 0.8333, 0.5, 0.2636], ["H", 0.0, 0.8333, 0.2636], ["H", 1.0, 0.3333, 0.2636], ["Ho", 0.9755, 0.6896, 0.7451], ["Tb", 0.6449, 0.5272, 0.7429], ["O", 0.3128, 0.1774, 0.7912], ["Tb", 0.6845, 0.7603, 0.8692], ["O", 0.7987, 0.673, 0.7763], ["Ho", 0.9907, 0.8716, 0.6834], ["O", 0.2164, 0.8382, 0.8468], ["O", 0.3384, 0.4635, 0.9021], ["O", 0.9032, 0.0052, 0.7057], ["Ho", 0.3238, 0.5063, 0.6839], ["O", 0.8721, 0.4529, 0.8961], ["O", 0.5706, 0.5627, 0.8442], ["Tb", 0.1681, 0.4595, 0.8715], ["O", 0.5078, 0.9975, 0.959], ["O", 0.8928, 0.188, 0.8345], ["O", 0.0057, 0.5081, 0.6544], ["O", 0.8187, 0.1266, 0.9605], ["O", 0.1058, 0.8379, 0.7801], ["O", 0.3997, 0.1605, 0.7175], ["O", 0.2081, 0.6608, 0.8934], ["O", 0.8229, 0.6585, 0.9621], ["Ho", 0.5005, 0.3327, 0.6823], ["O", 0.6713, 0.3523, 0.6552], ["O", 0.4485, 0.4506, 0.9593], ["Ho", 0.9112, 0.3611, 0.8057], ["O", 0.9784, 0.4983, 0.9594], ["Tb", 0.1503, 0.2205, 0.8033], ["O", 0.5966, 0.3772, 0.7778], ["O", 0.8215, 0.9497, 0.8987], ["O", 0.0264, 0.0305, 0.6525], ["Ho", 0.2406, 0.0336, 0.7547], ["Ho", 0.5099, 0.17, 0.9352], ["Ho", 0.1589, 0.6729, 0.6813], ["O", 0.6791, 0.643, 0.9088], ["Ho", 0.0072, 0.6531, 0.8708], ["O", 0.1186, 0.3423, 0.9604], ["Ho", 0.3949, 0.8648, 0.8749], ["O", 0.1659, 0.8469, 0.6556], ["O", 0.1456, 0.3501, 0.712], ["Ho", 0.5119, 0.186, 0.8041], ["O", 0.0051, 0.5437, 0.7154], ["Ho", 0.8833, 0.0933, 0.7472], ["O", 0.0719, 0.5323, 0.8376], ["Ho", 0.2455, 0.0449, 0.8588], ["O", 0.2328, 0.3375, 0.8454], ["O", 0.0375, 0.2882, 0.8995], ["Ho", 0.7082, 0.5343, 0.8146], ["O", 0.073, 0.0397, 0.8352], ["Ho", 0.6732, 0.012, 0.68], ["O", 0.0388, 0.3017, 0.7754], ["Ho", 0.138, 0.4926, 0.7459], ["O", 0.3239, 0.1562, 0.9574], ["Ho", 0.2361, 0.2868, 0.9339], ["O", 0.5106, 0.9784, 0.7122], ["O", 0.7727, 0.8877, 0.8307], ["O", 0.4987, 0.5012, 0.6534], ["O", 0.793, 0.1934, 0.7144], ["Ho", 0.175, 0.9652, 0.9304], ["Ho", 0.4886, 0.6261, 0.9327], ["Tb", 0.9754, 0.1076, 0.8698], ["Ho", 0.6978, 0.0169, 0.8118], ["O", 0.7196, 0.1922, 0.7825], ["O", 0.8516, 0.6994, 0.6536], ["Ho", 0.6566, 0.9733, 0.9315], ["Ho", 0.8522, 0.8291, 0.9347], ["O", 0.5296, 0.7963, 0.8957], ["Tb", 0.6082, 0.1811, 0.7394], ["O", 0.1467, 0.8641, 0.7148], ["O", 0.1855, 0.8299, 0.9621], ["O", 0.5139, 0.0137, 0.6533], ["Tb", 0.8388, 0.3798, 0.6851], ["O", 0.3002, 0.666, 0.7776], ["O", 0.6776, 0.3826, 0.7156], ["O", 0.4496, 0.2167, 0.8483], ["O", 0.3566, 0.0034, 0.9005], ["O", 0.1781, 0.1239, 0.8964], ["O", 0.6744, 0.9279, 0.7651], ["O", 0.0042, 0.7797, 0.9084], ["Tb", 0.9089, 0.3071, 0.9332], ["O", 0.8185, 0.6967, 0.7139], ["Tb", 0.1706, 0.7092, 0.8048], ["O", 0.4257, 0.0078, 0.7696], ["Ho", 0.6728, 0.6721, 0.6766], ["O", 0.322, 0.6652, 0.6549], ["O", 0.0027, 0.5481, 0.7764], ["Ho", 0.4338, 0.3884, 0.8694], ["O", 0.027, 0.9995, 0.9582], ["O", 0.505, 0.5196, 0.7094], ["O", 0.5505, 0.0284, 0.8423], ["O", 0.3054, 0.6581, 0.7158], ["Ho", 0.3524, 0.0019, 0.6826], ["Ho", 0.0231, 0.1971, 0.6778], ["O", 0.6673, 0.8406, 0.6553], ["Tb", 0.6638, 0.2533, 0.8704], ["O", 0.7361, 0.3658, 0.8299], ["Ho", 0.4526, 0.8294, 0.7492], ["O", 0.8419, 0.1922, 0.6551], ["O", 0.6643, 0.8104, 0.9589], ["O", 0.5656, 0.3376, 0.9012], ["O", 0.6806, 0.3322, 0.9599], ["O", 0.3477, 0.6651, 0.9602], ["O", 0.3508, 0.1639, 0.6552], ["Ho", 0.9351, 0.8657, 0.8045], ["O", 0.8888, 0.699, 0.8389], ["Tb", 0.7525, 0.5036, 0.9279], ["Tb", 0.1701, 0.6556, 0.9406], ["O", 0.1935, 0.3483, 0.6521], ["O", 0.69, 0.159, 0.9095], ["O", 0.0261, 0.0395, 0.771]]}, "structure_after_r2scan": {"lattice_angstrom": [[9.567, 5.524, 0.0], [-9.567, 5.524, 0.0], [0.0, 0.0, 45.712]], "sites_fractional": [["Ga", 0.0044, 0.5044, 0.614], ["Ga", 0.1687, 0.8391, 0.6143], ["Ga", 0.0061, 0.008, 0.6129], ["Ga", 0.1751, 0.3394, 0.6128], ["Ga", 0.3351, 0.6707, 0.6146], ["Ga", 0.3356, 0.1691, 0.6151], ["Ga", 0.5003, 0.5019, 0.6126], ["Ga", 0.6691, 0.8386, 0.6142], ["Ga", 0.5032, 0.0051, 0.6134], ["Ga", 0.669, 0.3387, 0.6147], ["Ga", 0.8403, 0.6736, 0.6136], ["Ga", 0.837, 0.1748, 0.6137], ["N", 0.1692, 0.6726, 0.6002], ["N", 0.3356, 0.0032, 0.6001], ["N", 0.1736, 0.1722, 0.5991], ["N", 0.3379, 0.5076, 0.599], ["N", 0.5025, 0.8369, 0.6002], ["N", 0.5018, 0.3355, 0.6], ["N", 0.6701, 0.6714, 0.6005], ["N", 0.8355, 0.0057, 0.6004], ["N", 0.6702, 0.173, 0.6], ["N", 0.8367, 0.5045, 0.6003], ["N", 0.0045, 0.8399, 0.5994], ["N", 0.0051, 0.338, 0.5999], ["Ga", 0.1672, 0.6677, 0.5574], ["Ga", 0.3333, 0.0005, 0.5574], ["Ga", 0.1683, 0.1675, 0.5569], ["Ga", 0.3339, 0.5013, 0.5568], ["Ga", 0.5, 0.8334, 0.5574], ["Ga", 0.5, 0.333, 0.5573], ["Ga", 0.6672, 0.6675, 0.5573], ["Ga", 0.8334, 0.0008, 0.5573], ["Ga", 0.6672, 0.1677, 0.5572], ["Ga", 0.8336, 0.5004, 0.5574], ["Ga", 0.0009, 0.8342, 0.557], ["Ga", 0.0007, 0.334, 0.5572], ["N", 0.0, 0.5, 0.543], ["N", 0.1667, 0.8333, 0.543], ["N", 0.0, 0.0, 0.543], ["N", 0.1667, 0.3333, 0.543], ["N", 0.3333, 0.6667, 0.543], ["N", 0.3333, 0.1667, 0.543], ["N", 0.5, 0.5, 0.543], ["N", 0.6667, 0.8333, 0.543], ["N", 0.5, 0.0, 0.543], ["N", 0.6667, 0.3333, 0.543], ["N", 0.8333, 0.6667, 0.543], ["N", 0.8333, 0.1667, 0.543], ["Ga", 0.0, 0.5, 0.5002], ["Ga", 0.1667, 0.8333, 0.5002], ["Ga", 0.0, 0.0, 0.5002], ["Ga", 0.1667, 0.3333, 0.5002], ["Ga", 0.3333, 0.6667, 0.5002], ["Ga", 0.3333, 0.1667, 0.5002], ["Ga", 0.5, 0.5, 0.5002], ["Ga", 0.6667, 0.8333, 0.5002], ["Ga", 0.5, 0.0, 0.5002], ["Ga", 0.6667, 0.3333, 0.5002], ["Ga", 0.8333, 0.6667, 0.5002], ["Ga", 0.8333, 0.1667, 0.5002], ["N", 0.1667, 0.6667, 0.4862], ["N", 0.3333, 1.0, 0.4862], ["N", 0.1667, 0.1667, 0.4862], ["N", 0.3333, 0.5, 0.4862], ["N", 0.5, 0.8333, 0.4862], ["N", 0.5, 0.3333, 0.4862], ["N", 0.6667, 0.6667, 0.4862], ["N", 0.8333, 1.0, 0.4862], ["N", 0.6667, 0.1667, 0.4862], ["N", 0.8333, 0.5, 0.4862], ["N", 0.0, 0.8333, 0.4862], ["N", 1.0, 0.3333, 0.4862], ["Ga", 0.1667, 0.6667, 0.4433], ["Ga", 0.3333, 1.0, 0.4433], ["Ga", 0.1667, 0.1667, 0.4433], ["Ga", 0.3333, 0.5, 0.4433], ["Ga", 0.5, 0.8333, 0.4433], ["Ga", 0.5, 0.3333, 0.4433], ["Ga", 0.6667, 0.6667, 0.4433], ["Ga", 0.8333, 1.0, 0.4433], ["Ga", 0.6667, 0.1667, 0.4433], ["Ga", 0.8333, 0.5, 0.4433], ["Ga", 0.0, 0.8333, 0.4433], ["Ga", 1.0, 0.3333, 0.4433], ["N", 0.0, 0.5, 0.4293], ["N", 0.1667, 0.8333, 0.4293], ["N", 0.0, 0.0, 0.4293], ["N", 0.1667, 0.3333, 0.4293], ["N", 0.3333, 0.6667, 0.4293], ["N", 0.3333, 0.1667, 0.4293], ["N", 0.5, 0.5, 0.4293], ["N", 0.6667, 0.8333, 0.4293], ["N", 0.5, 0.0, 0.4293], ["N", 0.6667, 0.3333, 0.4293], ["N", 0.8333, 0.6667, 0.4293], ["N", 0.8333, 0.1667, 0.4293], ["Ga", 0.0, 0.5, 0.3865], ["Ga", 0.1667, 0.8333, 0.3865], ["Ga", 0.0, 0.0, 0.3865], ["Ga", 0.1667, 0.3333, 0.3865], ["Ga", 0.3333, 0.6667, 0.3865], ["Ga", 0.3333, 0.1667, 0.3865], ["Ga", 0.5, 0.5, 0.3865], ["Ga", 0.6667, 0.8333, 0.3865], ["Ga", 0.5, 0.0, 0.3865], ["Ga", 0.6667, 0.3333, 0.3865], ["Ga", 0.8333, 0.6667, 0.3865], ["Ga", 0.8333, 0.1667, 0.3865], ["N", 0.1667, 0.6667, 0.3725], ["N", 0.3333, 1.0, 0.3725], ["N", 0.1667, 0.1667, 0.3725], ["N", 0.3333, 0.5, 0.3725], ["N", 0.5, 0.8333, 0.3725], ["N", 0.5, 0.3333, 0.3725], ["N", 0.6667, 0.6667, 0.3725], ["N", 0.8333, 1.0, 0.3725], ["N", 0.6667, 0.1667, 0.3725], ["N", 0.8333, 0.5, 0.3725], ["N", 0.0, 0.8333, 0.3725], ["N", 1.0, 0.3333, 0.3725], ["H", 0.3333, 1.0, 0.3502], ["H", 0.1667, 0.1667, 0.3502], ["H", 0.3333, 0.5, 0.3502], ["H", 0.5, 0.8333, 0.3502], ["H", 0.6667, 0.6667, 0.3502], ["H", 0.6667, 0.1667, 0.3502], ["H", 0.8333, 0.5, 0.3502], ["H", 0.0, 0.8333, 0.3502], ["H", 1.0, 0.3333, 0.3502], ["Ga", 0.9919, 0.4944, 0.0002], ["Ga", 0.1658, 0.8302, 0.0017], ["Ga", 0.0027, 0.998, 0.9985], ["Ga", 0.1565, 0.333, 0.9993], ["Ga", 0.3345, 0.6628, 0.0003], ["Ga", 0.3299, 0.1629, 0.9987], ["Ga", 0.4892, 0.4866, 0.9989], ["Ga", 0.6644, 0.8248, 0.0002], ["Ga", 0.4978, 0.9953, 0.9994], ["Ga", 0.6678, 0.3301, 0.0003], ["Ga", 0.8292, 0.6615, 0.0017], ["Ga", 0.8275, 0.155, 0.0005], ["N", 0.1642, 0.6601, 0.0135], ["N", 0.3329, 0.999, 0.0139], ["N", 0.1656, 0.1677, 0.0126], ["N", 0.3274, 0.4939, 0.0141], ["N", 0.5001, 0.8306, 0.0138], ["N", 0.4976, 0.3261, 0.0134], ["N", 0.6572, 0.6558, 0.0139], ["N", 0.8332, 0.9909, 0.0138], ["N", 0.664, 0.1615, 0.0141], ["N", 0.8301, 0.4964, 0.0151], ["N", 0.9987, 0.8308, 0.0142], ["N", 0.9901, 0.3275, 0.0143], ["Ga", 0.1664, 0.6654, 0.0566], ["Ga", 0.3341, 0.0009, 0.0566], ["Ga", 0.1667, 0.167, 0.056], ["Ga", 0.3327, 0.499, 0.0566], ["Ga", 0.5003, 0.8334, 0.0566], ["Ga", 0.4997, 0.3325, 0.0563], ["Ga", 0.6648, 0.6649, 0.0566], ["Ga", 0.8337, 0.9987, 0.0566], ["Ga", 0.6664, 0.1661, 0.0566], ["Ga", 0.833, 0.4994, 0.0572], ["Ga", 0.9998, 0.8336, 0.0568], ["Ga", 0.9988, 0.3327, 0.0568], ["N", 0.0, 0.5, 0.0708], ["N", 0.1667, 0.8333, 0.0708], ["N", 0.0, 0.0, 0.0708], ["N", 0.1667, 0.3333, 0.0708], ["N", 0.3333, 0.6667, 0.0708], ["N", 0.3333, 0.1667, 0.0708], ["N", 0.5, 0.5, 0.0708], ["N", 0.6667, 0.8333, 0.0708], ["N", 0.5, 0.0, 0.0708], ["N", 0.6667, 0.3333, 0.0708], ["N", 0.8333, 0.6667, 0.0708], ["N", 0.8333, 0.1667, 0.0708], ["Ga", 0.0, 0.5, 0.1136], ["Ga", 0.1667, 0.8333, 0.1136], ["Ga", 0.0, 0.0, 0.1136], ["Ga", 0.1667, 0.3333, 0.1136], ["Ga", 0.3333, 0.6667, 0.1136], ["Ga", 0.3333, 0.1667, 0.1136], ["Ga", 0.5, 0.5, 0.1136], ["Ga", 0.6667, 0.8333, 0.1136], ["Ga", 0.5, 0.0, 0.1136], ["Ga", 0.6667, 0.3333, 0.1136], ["Ga", 0.8333, 0.6667, 0.1136], ["Ga", 0.8333, 0.1667, 0.1136], ["N", 0.1667, 0.6667, 0.1276], ["N", 0.3333, 1.0, 0.1276], ["N", 0.1667, 0.1667, 0.1276], ["N", 0.3333, 0.5, 0.1276], ["N", 0.5, 0.8333, 0.1276], ["N", 0.5, 0.3333, 0.1276], ["N", 0.6667, 0.6667, 0.1276], ["N", 0.8333, 1.0, 0.1276], ["N", 0.6667, 0.1667, 0.1276], ["N", 0.8333, 0.5, 0.1276], ["N", 0.0, 0.8333, 0.1276], ["N", 1.0, 0.3333, 0.1276], ["Ga", 0.1667, 0.6667, 0.1704], ["Ga", 0.3333, 1.0, 0.1704], ["Ga", 0.1667, 0.1667, 0.1704], ["Ga", 0.3333, 0.5, 0.1704], ["Ga", 0.5, 0.8333, 0.1704], ["Ga", 0.5, 0.3333, 0.1704], ["Ga", 0.6667, 0.6667, 0.1704], ["Ga", 0.8333, 1.0, 0.1704], ["Ga", 0.6667, 0.1667, 0.1704], ["Ga", 0.8333, 0.5, 0.1704], ["Ga", 0.0, 0.8333, 0.1704], ["Ga", 1.0, 0.3333, 0.1704], ["N", 0.0, 0.5, 0.1845], ["N", 0.1667, 0.8333, 0.1845], ["N", 0.0, 0.0, 0.1845], ["N", 0.1667, 0.3333, 0.1845], ["N", 0.3333, 0.6667, 0.1845], ["N", 0.3333, 0.1667, 0.1845], ["N", 0.5, 0.5, 0.1845], ["N", 0.6667, 0.8333, 0.1845], ["N", 0.5, 0.0, 0.1845], ["N", 0.6667, 0.3333, 0.1845], ["N", 0.8333, 0.6667, 0.1845], ["N", 0.8333, 0.1667, 0.1845], ["Ga", 0.0, 0.5, 0.2273], ["Ga", 0.1667, 0.8333, 0.2273], ["Ga", 0.0, 0.0, 0.2273], ["Ga", 0.1667, 0.3333, 0.2273], ["Ga", 0.3333, 0.6667, 0.2273], ["Ga", 0.3333, 0.1667, 0.2273], ["Ga", 0.5, 0.5, 0.2273], ["Ga", 0.6667, 0.8333, 0.2273], ["Ga", 0.5, 0.0, 0.2273], ["Ga", 0.6667, 0.3333, 0.2273], ["Ga", 0.8333, 0.6667, 0.2273], ["Ga", 0.8333, 0.1667, 0.2273], ["N", 0.1667, 0.6667, 0.2413], ["N", 0.3333, 1.0, 0.2413], ["N", 0.1667, 0.1667, 0.2413], ["N", 0.3333, 0.5, 0.2413], ["N", 0.5, 0.8333, 0.2413], ["N", 0.5, 0.3333, 0.2413], ["N", 0.6667, 0.6667, 0.2413], ["N", 0.8333, 1.0, 0.2413], ["N", 0.6667, 0.1667, 0.2413], ["N", 0.8333, 0.5, 0.2413], ["N", 0.0, 0.8333, 0.2413], ["N", 1.0, 0.3333, 0.2413], ["H", 0.3333, 1.0, 0.2636], ["H", 0.1667, 0.1667, 0.2636], ["H", 0.3333, 0.5, 0.2636], ["H", 0.5, 0.8333, 0.2636], ["H", 0.6667, 0.6667, 0.2636], ["H", 0.6667, 0.1667, 0.2636], ["H", 0.8333, 0.5, 0.2636], ["H", 0.0, 0.8333, 0.2636], ["H", 1.0, 0.3333, 0.2636], ["Ho", 0.9757, 0.695, 0.7443], ["Tb", 0.6437, 0.5291, 0.7429], ["O", 0.3169, 0.18, 0.791], ["Tb", 0.674, 0.7638, 0.8704], ["O", 0.8017, 0.6785, 0.7757], ["Ho", 0.9908, 0.8736, 0.6834], ["O", 0.2239, 0.8437, 0.8471], ["O", 0.3454, 0.4635, 0.9015], ["O", 0.9183, 0.0131, 0.7071], ["Ho", 0.3231, 0.5073, 0.6839], ["O", 0.8783, 0.4516, 0.895], ["O", 0.5902, 0.566, 0.8442], ["Tb", 0.1717, 0.4559, 0.8707], ["O", 0.5073, 0.9984, 0.959], ["O", 0.9108, 0.1905, 0.8319], ["O", 0.0088, 0.5088, 0.6543], ["O", 0.816, 0.1231, 0.9608], ["O", 0.1069, 0.8435, 0.7786], ["O", 0.4005, 0.1619, 0.7173], ["O", 0.2118, 0.6616, 0.8918], ["O", 0.8214, 0.6574, 0.9622], ["Ho", 0.5013, 0.3335, 0.6822], ["O", 0.6704, 0.3506, 0.6553], ["O", 0.4436, 0.4484, 0.9593], ["Ho", 0.9157, 0.3627, 0.8049], ["O", 0.9786, 0.4963, 0.9589], ["Tb", 0.1518, 0.2242, 0.8032], ["O", 0.6042, 0.3797, 0.7781], ["O", 0.8185, 0.9468, 0.8995], ["O", 0.0229, 0.0303, 0.6525], ["Ho", 0.2448, 0.0372, 0.7547], ["Ho", 0.5106, 0.17, 0.9349], ["Ho", 0.1603, 0.6739, 0.6809], ["O", 0.6777, 0.6425, 0.9087], ["Ho", 0.0161, 0.6524, 0.8705], ["O", 0.1185, 0.3356, 0.9596], ["Ho", 0.3962, 0.8679, 0.8748], ["O", 0.1666, 0.847, 0.6558], ["O", 0.1394, 0.3605, 0.7105], ["Ho", 0.5169, 0.1909, 0.8039], ["O", 0.0065, 0.5508, 0.7152], ["Ho", 0.8863, 0.097, 0.7471], ["O", 0.074, 0.5288, 0.8371], ["Ho", 0.2511, 0.0486, 0.8586], ["O", 0.2491, 0.3425, 0.845], ["O", 0.0427, 0.2838, 0.899], ["Ho", 0.725, 0.539, 0.8139], ["O", 0.0801, 0.0399, 0.8348], ["Ho", 0.6694, 0.0115, 0.6799], ["O", 0.041, 0.3067, 0.7737], ["Ho", 0.1371, 0.5002, 0.7453], ["O", 0.3235, 0.1554, 0.9566], ["Ho", 0.2393, 0.2871, 0.9327], ["O", 0.5097, 0.9796, 0.7123], ["O", 0.7829, 0.8923, 0.8322], ["O", 0.4994, 0.5008, 0.6534], ["O", 0.7929, 0.1917, 0.7142], ["Ho", 0.1727, 0.9646, 0.9301], ["Ho", 0.4874, 0.6243, 0.9331], ["Tb", 0.9751, 0.099, 0.8694], ["Ho", 0.7074, 0.0206, 0.8118], ["O", 0.7226, 0.1932, 0.7831], ["O", 0.8516, 0.7001, 0.6537], ["Ho", 0.654, 0.9714, 0.9323], ["Ho", 0.8501, 0.8257, 0.9348], ["O", 0.5238, 0.7958, 0.8973], ["Tb", 0.6113, 0.1832, 0.7396], ["O", 0.1473, 0.8681, 0.7146], ["O", 0.185, 0.8314, 0.9618], ["O", 0.5119, 0.0115, 0.6536], ["Tb", 0.8408, 0.3812, 0.6852], ["O", 0.2955, 0.6711, 0.7772], ["O", 0.6776, 0.3849, 0.7154], ["O", 0.4552, 0.2175, 0.8483], ["O", 0.357, 0.003, 0.9007], ["O", 0.1765, 0.1189, 0.8959], ["O", 0.6735, 0.9324, 0.7652], ["O", 0.0029, 0.7731, 0.9087], ["Tb", 0.9126, 0.3029, 0.933], ["O", 0.8178, 0.6996, 0.7135], ["Tb", 0.1617, 0.7112, 0.8051], ["O", 0.4268, 0.0122, 0.7694], ["Ho", 0.6723, 0.6709, 0.6762], ["O", 0.3207, 0.6628, 0.6548], ["O", 0.9966, 0.5488, 0.7758], ["Ho", 0.4464, 0.3943, 0.869], ["O", 0.0246, 0.9946, 0.9579], ["O", 0.503, 0.5184, 0.7088], ["O", 0.5613, 0.0267, 0.843], ["O", 0.307, 0.6621, 0.7157], ["Ho", 0.3511, 0.0027, 0.6829], ["Ho", 0.0214, 0.1978, 0.6777], ["O", 0.6697, 0.8421, 0.6559], ["Tb", 0.6677, 0.2529, 0.8703], ["O", 0.7405, 0.3644, 0.8293], ["Ho", 0.451, 0.8346, 0.7496], ["O", 0.84, 0.1893, 0.6552], ["O", 0.6636, 0.808, 0.9589], ["O", 0.5687, 0.3369, 0.9011], ["O", 0.6784, 0.3316, 0.9597], ["O", 0.3438, 0.6624, 0.9597], ["O", 0.3523, 0.1635, 0.6555], ["Ho", 0.9403, 0.8689, 0.8038], ["O", 0.9234, 0.6969, 0.8331], ["Tb", 0.759, 0.5042, 0.9274], ["Tb", 0.1682, 0.6577, 0.9393], ["O", 0.1955, 0.3454, 0.6524], ["O", 0.6909, 0.1571, 0.9101], ["O", 0.0251, 0.043, 0.7718]]}, "definitions": "The barrier for holes is the channel's valence edge less the insulator's, and that for electrons is the insulator's conduction edge less the channel's. By our own rule, the glass's valence edge passes over one filled level for every 20 anions, which in oxides usually puts it 0.2 to 0.7 eV under the highest, and with nitrogen can put it further. Its conduction edge passes over up to as many empty levels that are spread over fewer than ten atoms.", "run_times": ["r²SCAN and HSE06 on the channel's crystal in our DFT code (4 atoms): 11 s on 16 vCPUs (Intel Xeon).", "melt, quench and vibrations of the glass with PET-MAD, 6 runs (100 atoms): 1,574 to 2,303 s each on 4 vCPUs (AMD EPYC).", "r²SCAN relaxation of the glass in our DFT code, 6 runs (100 atoms): 156 to 821 s each on 16 vCPUs (Intel Xeon).", "levels of the glass in our DFT code, once with HSE06 and twice with dielectric-dependent PBE0, 6 runs (100 atoms): 279 to 412 s each on 16 vCPUs (Intel Xeon).", "melt and quench of the insulator on the channel with PET-MAD, 10 runs (277 atoms): 1,018 to 1,668 s each on 16 vCPUs (AMD EPYC, Intel Xeon).", "r²SCAN relaxation of the stack in our DFT code, 10 runs (367 atoms): 506 to 713 s each on 16 vCPUs (Intel Xeon)."]}